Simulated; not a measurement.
{"formula": "La6MoO12", "space_group": "R-3", "property": "electric field gradients and quadrupole couplings", "method": {"name": "r²SCAN", "program": "dft", "known_error": "In our tests on 74 crystals, 83 quadrupole couplings of various elements lay typically 10% from the measured ones, and within 25% four times in five, though small ones can be far off."}, "notes": ["The gradients are for atoms at rest. Vzz is the tensor's principal value of largest size. A coupling is the size of eQVzz/h, for the isotope's tabulated quadrupole moment Q (Stone, IAEA, INDC(NDS)-0833, 2021). A site's number counts its element's sites in the structure's order.", "The remaining notes are on the crystal's structure and ground state.", "The gap in r²SCAN is typically 20 to 30% too narrow, by our tests."], "caution": "Some of these results are doubtful; see the notes after them.", "values": {"sites": {"La": {"Vzz_1e21_V_per_m2": -20.0, "asymmetry": 0.56, "Vzz_axis": "towards a neighbouring O", "isotope": "139La", "quadrupole_coupling_size_MHz": 99.8, "highest_NQR_line_MHz": 20.7}, "Mo": {"Vzz_1e21_V_per_m2": 5.81, "asymmetry": 0.0, "isotope": "95Mo", "quadrupole_coupling_size_MHz": 3.09, "highest_NQR_line_MHz": 0.927}, "O1": {"Vzz_1e21_V_per_m2": 1.96, "asymmetry": 0.83, "isotope": "17O", "quadrupole_coupling_size_MHz": 1.21, "highest_NQR_line_MHz": 0.329}, "O2": {"Vzz_1e21_V_per_m2": 1.14, "asymmetry": 0.35, "isotope": "17O", "quadrupole_coupling_size_MHz": 0.706, "highest_NQR_line_MHz": 0.207}}}, "structure": {"cell": {"a": 10.295, "c": 9.936}, "sites": [["La", "18f", 0.0481, 0.2565, 0.6487], ["Mo", "3a", 0, 0, 0], ["O", "18f", 0.0374, 0.2276, 0.4045], ["O", "18f", 0.0404, 0.1754, 0.8939]], "relaxed_in": "r²SCAN", "starting_structure": "a calculated one from the Alexandria database"}, "ground_state": {"method": "r²SCAN", "program": "dft", "energy_above_hull_meV_per_atom": 8, "magnetic_order": "none"}, "notes_on_the_results": {"notes": ["Where the asymmetry is near 1, Vzz's sign and axis say little."]}, "run_times": {"this_property": ["r²SCAN single point with electric field gradients (19 atoms, 162 k-points): 8 s on 16 vCPUs (AMD EPYC)."]}}